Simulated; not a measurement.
{"material": "Nb₃In on 6H-SiC(000-1)", "family": "contacts to silicon carbide", "design": {"semiconductor": "6H-SiC", "face": "(000-1)", "contact": "Nb3In"}, "name": "Nb₃In on 6H-SiC(000-1)", "semiconductor": "6H-SiC", "semiconductor_face": "(000-1)", "contact": "Nb3In", "contact_structure": "relaxed from COD 1538629", "contact_space_group": "Pm-3n", "spin": "none, so any magnetic order is left out", "terminating_element": null, "segregated_element": null, "method": "Periodic cells of alternating semiconductor and contact, each with two interfaces and its own orientation of the contact, which takes the strain. The learned potential PET-MAD chose each cell's endings and arrangement. Our DFT code then relaxed all but the semiconductor's middle in r²SCAN (PAW, 480 eV). A barrier joins r²SCAN's Fermi level to the bulk's HSE06 band edges through the electrostatic potential in that middle, with spin–orbit coupling in the valence edge. It is the named face's, and the interface energy is the mean of that face's and the opposite one's. The interface energy is against the bulk semiconductor and the strained contact, whose strain energy is the learned potential's, at the chemical potentials given, which are in the middle of any range that is left free, and against the pure element for any added atoms. That with no reservoir has each cell at the potentials that favour it least, of those that the two crystals allow. A relaxation has settled once its forces are under 0.12 eV/Å and the next step promises under 0.03 eV, or once they are under 0.35 eV/Å and two steps have gained under 0.03 eV.", "check_against_measurements": {"summary": "This method failed its comparison with measurements on such contacts. Against 8 published barriers of cleanly laid or reacted contacts on bare 6H-SiC, it was 0.39 eV off (root mean square), and 0.18 eV too high on average. Seven more, on oxygen-covered 3C-SiC, were 0.71 eV too low. Over all 15, the difference between two contacts was 0.51 eV off, which is worse than the 0.41 eV of predicting none, and had the right sign in only 12 of 23 pairs that differ by 0.2 eV or more. Most compounds, and interface energies, are unchecked. The calculated gaps are 0.11 to 0.14 eV under the measured ones in Hara's thesis (Kyoto University). So these values are this method's, and aren't known to be a real contact's.", "properties": {}}, "notes": ["with one cell, the barrier is that of the arrangement found, and another search could give a different one", "on this polar face the barrier is rough, as the potential's slope in the semiconductor's middle is followed in a straight line to the face", "every interface is clean and at 0 K; the search lets the outer 3 to 4 Å of each crystal mix, which for a reactive metal can take up most or all of the contact, as that may be only 11 Å thick", "the search is short and can miss the lowest arrangement, and the barriers have no image lowering or band bending", "the k-mesh is shifted to leave out the zone's centre, so states at a band's very edge aren't sampled; a negative barrier means that the Fermi level lies in the band, and its size is rough", "VASP supplied the band edges' small steps from the k-mesh to the true extrema, and the spin–orbit shift", "the search could add or remove outer atoms, so the element that meets the contact needn't be the one that usually ends this face"], "electron_barrier_eV": 1.55, "hole_barrier_eV": 1.36, "hse06_band_gap_eV": 2.91, "interface_energy_J_per_m2": 1.18, "interface_energy_with_no_reservoir_J_per_m2": 1.5, "values_are": "means over the cells", "cells_without_a_result": 0, "barrier_standard_error_eV": 0.27, "barrier_standard_error_is": "from the 0.27 eV by which such a contact's cells usually scatter", "chemical_potentials_against_the_elements_eV": {"Si": -0.36, "C": -0.36, "Nb": -0.03, "In": -0.1}, "cells": [{"contact_face": "(210)", "contact_strains_percent": [3.7, 0.4], "area_angstrom2": 65.6, "formula": "C73In11Nb37Si80", "electron_barrier_eV": 1.55, "hole_barrier_eV": 1.36, "interface_energy_J_per_m2": 1.18, "rough_electron_barrier_at_the_opposite_face_eV": 0.75, "k_mesh": [6, 2, 1], "largest_force_eV_per_angstrom": 0.145, "relaxation_settled": true, "thickest_mixed_layer_angstrom": 1.3, "contact_atoms": 48, "contact_atoms_over_3.6_angstrom_from_the_semiconductors": 29, "structure_from_the_learned_potential": {"lattice_angstrom": [[4.615, 2.664, 0.0], [-6.153, 10.658, 0.0], [1.375, -5.583, 38.704]], "species": ["Nb", "Nb", "Nb", "Nb", "In", "Nb", "In", "Nb", "In", "Nb", "Nb", "Nb", "Nb", "C", "Nb", "Si", "Si", "Si", "Si", "Si", "Si", "Si", "Si", "C", "C", "C", "C", "C", "C", "C", "C", "Si", "Si", "Si", "Si", "Si", "Si", "Si", "Si", "C", "C", "C", "C", "C", "C", "C", "C", "Si", "Si", "Si", "Si", "Si", "Si", "Si", "Si", "C", "C", "C", "C", "C", "C", "C", "C", "Si", "Si", "Si", "Si", "Si", "Si", "Si", "Si", "C", "C", "C", "C", "C", "C", "C", "C", "Si", "Si", "Si", "Si", "Si", "Si", "Si", "Si", "C", "C", "C", "C", "C", "C", "C", "C", "Si", "Si", "Si", "Si", "Si", "Si", "Si", "Si", "C", "C", "C", "C", "C", "C", "C", "C", "Si", "Si", "Si", "Si", "Si", "Si", "Si", "Si", "C", "C", "C", "C", "C", "C", "C", "C", "Si", "Si", "Si", "Si", "Si", "Si", "Si", "Si", "C", "C", "C", "C", "C", "C", "C", "C", "Si", "Si", "Si", "Si", "Si", "Si", "Si", "Si", "C", "C", "C", "C", "C", "C", "C", "C", "Si", "Si", "Si", "Si", "Si", "Si", "Si", "Nb", "Si", "Nb", "Nb", "Nb", "Nb", "Nb", "In", "Nb", "In", "Nb", "In", "Nb", "Nb", "Nb", "Nb", "Nb", "In", "Nb", "Nb", "In", "Nb", "Nb", "Nb", "Nb", "In", "Nb", "Nb", "In", "Nb", "Nb", "Nb", "Nb", "In", "Nb"], "cartesian_positions_angstrom": [[-1.208, 7.852, -14.953], [-4.313, 10.077, -14.978], [-3.64, 6.623, -14.917], [-0.971, 4.77, -14.89], [0.235, 1.957, -14.85], [3.31, 2.075, -14.478], [1.24, 6.409, -13.496], [-1.36, 10.993, -13.078], [-3.054, 8.667, -12.854], [2.96, 3.895, -12.472], [-4.699, 11.369, -12.461], [-1.573, 6.166, -12.347], [0.045, 3.716, -12.379], [-2.809, 12.437, -12.294], [-0.011, 8.784, -12.226], [-2.998, 12.441, -10.425], [-4.622, 9.709, -10.409], [0.012, 1.81, -10.405], [-1.577, 4.42, -10.388], [-1.566, 9.797, -10.373], [0.008, 7.057, -10.342], [1.529, 4.495, -10.36], [-3.073, 7.118, -10.323], [-4.579, 11.552, -9.855], [3.084, 3.561, -9.813], [-0.001, 3.571, -9.785], [-0.018, 8.876, -9.759], [-1.547, 6.198, -9.749], [-1.537, 11.551, -9.713], [-3.083, 8.891, -9.719], [1.537, 6.224, -9.704], [-4.604, 11.542, -7.915], [3.082, 3.562, -7.896], [0.0, 3.561, -7.883], [-0.008, 8.88, -7.863], [-1.543, 6.212, -7.855], [-3.082, 8.886, -7.843], [-1.536, 11.547, -7.842], [1.538, 6.222, -7.837], [1.545, 2.664, -7.289], [0.008, 0.015, -7.275], [-1.53, 2.664, -7.26], [-3.084, 10.666, -7.249], [-1.541, 7.99, -7.247], [-0.002, 5.326, -7.247], [1.533, 7.998, -7.24], [-0.003, 10.654, -7.239], [-4.615, 7.992, -5.342], [-3.081, 10.663, -5.348], [-3.078, 5.332, -5.341], [-1.537, 7.993, -5.344], [-1.533, 2.662, -5.353], [-0.001, 5.326, -5.346], [0.004, 0.008, -5.36], [1.541, 2.664, -5.366], [-1.54, 11.552, -4.728], [1.537, 0.893, -4.727], [-0.001, 8.882, -4.718], [-3.077, 8.884, -4.723], [1.541, 6.215, -4.726], [-1.538, 6.217, -4.72], [3.077, 3.551, -4.732], [0.004, 3.549, -4.728], [-1.538, 11.546, -2.831], [1.538, 0.888, -2.831], [0.0, 8.882, -2.831], [-3.077, 8.882, -2.831], [1.538, 6.217, -2.831], [-1.538, 6.217, -2.831], [3.077, 3.553, -2.831], [0.0, 3.553, -2.831], [-3.077, 12.434, -2.204], [0.0, 1.776, -2.204], [-1.538, 9.77, -2.204], [-4.615, 9.77, -2.204], [0.0, 7.105, -2.204], [-3.077, 7.105, -2.204], [1.538, 4.441, -2.204], [-1.538, 4.441, -2.204], [-3.077, 12.434, -0.317], [0.0, 1.776, -0.317], [-1.538, 9.77, -0.317], [-4.615, 9.77, -0.317], [0.0, 7.105, -0.317], [-3.077, 7.105, -0.317], [1.538, 4.441, -0.317], [-1.538, 4.441, -0.317], [-4.615, 7.993, 0.307], [-3.077, 10.658, 0.307], [-3.077, 5.329, 0.307], [-1.538, 7.993, 0.307], [-1.538, 2.664, 0.307], [0.0, 5.329, 0.307], [0.0, 0.0, 0.307], [1.538, 2.664, 0.307], [-4.615, 7.993, 2.2], [-3.077, 10.658, 2.2], [-3.077, 5.329, 2.2], [-1.538, 7.993, 2.2], [-1.538, 2.664, 2.2], [0.0, 5.329, 2.2], [0.0, 0.0, 2.2], [1.538, 2.664, 2.2], [-3.077, 12.434, 2.831], [0.0, 1.776, 2.831], [-1.538, 9.77, 2.831], [-4.615, 9.77, 2.831], [0.0, 7.105, 2.831], [-3.077, 7.105, 2.831], [1.538, 4.441, 2.831], [-1.538, 4.441, 2.831], [-3.077, 12.426, 4.72], [0.002, 1.771, 4.718], [-1.539, 9.767, 4.724], [-4.616, 9.762, 4.726], [-0.001, 7.108, 4.718], [-3.076, 7.109, 4.724], [1.539, 4.44, 4.714], [-1.538, 4.442, 4.715], [-1.541, 11.537, 5.361], [1.54, 0.876, 5.351], [0.002, 8.885, 5.352], [-3.076, 8.883, 5.368], [1.536, 6.22, 5.336], [-1.539, 6.219, 5.348], [3.077, 3.545, 5.335], [-0.001, 3.552, 5.332], [-0.008, 3.547, 7.214], [1.532, 6.219, 7.22], [3.068, 3.538, 7.22], [0.011, 8.89, 7.241], [-1.533, 6.22, 7.236], [-4.618, 11.529, 7.243], [-1.541, 11.537, 7.256], [-3.067, 8.888, 7.266], [3.064, 5.319, 7.81], [1.525, 2.648, 7.823], [0.001, 5.327, 7.847], [-1.546, 13.306, 7.861], [-3.074, 5.333, 7.867], [-1.516, 7.998, 7.875], [-4.607, 7.999, 7.898], [-3.077, 10.66, 7.926], [3.049, 5.29, 9.693], [1.512, 2.652, 9.709], [0.002, 5.314, 9.746], [4.566, 2.655, 9.759], [-3.062, 5.331, 9.767], [-1.486, 7.991, 9.768], [-4.579, 8.008, 9.797], [-3.085, 10.66, 9.855], [-0.04, 3.531, 10.276], [3.027, 3.527, 10.318], [1.548, 6.216, 10.351], [-1.518, 6.198, 10.367], [1.472, 0.881, 10.393], [-3.009, 8.874, 10.417], [0.041, 8.912, 10.448], [-1.515, 11.549, 10.467], [-0.154, 3.315, 12.147], [0.917, 1.219, 12.193], [1.762, 6.103, 12.242], [-2.611, 8.535, 12.253], [-1.645, 6.283, 12.266], [-1.364, 11.574, 12.369], [0.139, 9.165, 12.371], [2.74, 3.507, 12.516], [-3.572, 11.481, 13.773], [0.037, 5.139, 13.954], [1.306, 7.839, 14.244], [-1.531, 9.897, 14.347], [-1.556, 13.198, 14.344], [-3.931, 8.689, 14.396], [2.979, 5.318, 14.734], [1.283, 2.876, 15.048], [-1.42, 7.178, 15.522], [-3.816, 11.426, 16.328], [-0.916, 11.622, 16.812], [0.598, 9.032, 16.706], [0.988, 5.752, 16.821], [-1.284, 4.502, 16.834], [3.779, 3.591, 16.898], [-2.607, 9.215, 17.333], [1.082, 2.956, 17.975], [-1.397, 7.218, 18.542], [3.052, 4.888, 19.144], [1.523, 7.493, 19.138], [-4.97, 10.805, 19.103], [-2.672, 12.124, 19.146], [0.028, 10.072, 19.135], [-0.157, 5.082, 19.671], [-2.637, 9.345, 20.306], [1.113, 3.0, 20.938], [-0.678, 11.274, 21.458], [4.046, 3.258, 21.42], [-2.601, 6.576, 21.487], [-0.278, 7.893, 21.462], [2.499, 5.854, 21.453], [-3.789, 11.519, 22.096], [-0.144, 5.071, 22.648], [-2.818, 9.349, 23.286]]}, "structure_relaxed_in_r2scan": {"lattice_angstrom": [[4.615, 2.664, 0.0], [-6.153, 10.658, 0.0], [1.264, -5.385, 38.641]], "species": ["Nb", "Nb", "Nb", "Nb", "In", "Nb", "In", "Nb", "In", "Nb", "Nb", "Nb", "Nb", "C", "Nb", "Si", "Si", "Si", "Si", "Si", "Si", "Si", "Si", "C", "C", "C", "C", "C", "C", "C", "C", "Si", "Si", "Si", "Si", "Si", "Si", "Si", "Si", "C", "C", "C", "C", "C", "C", "C", "C", "Si", "Si", "Si", "Si", "Si", "Si", "Si", "Si", "C", "C", "C", "C", "C", "C", "C", "C", "Si", "Si", "Si", "Si", "Si", "Si", "Si", "Si", "C", "C", "C", "C", "C", "C", "C", "C", "Si", "Si", "Si", "Si", "Si", "Si", "Si", "Si", "C", "C", "C", "C", "C", "C", "C", "C", "Si", "Si", "Si", "Si", "Si", "Si", "Si", "Si", "C", "C", "C", "C", "C", "C", "C", "C", "Si", "Si", "Si", "Si", "Si", "Si", "Si", "Si", "C", "C", "C", "C", "C", "C", "C", "C", "Si", "Si", "Si", "Si", "Si", "Si", "Si", "Si", "C", "C", "C", "C", "C", "C", "C", "C", "Si", "Si", "Si", "Si", "Si", "Si", "Si", "Si", "C", "C", "C", "C", "C", "C", "C", "C", "Si", "Si", "Si", "Si", "Si", "Si", "Si", "Nb", "Si", "Nb", "Nb", "Nb", "Nb", "Nb", "In", "Nb", "In", "Nb", "In", "Nb", "Nb", "Nb", "Nb", "Nb", "In", "Nb", "Nb", "In", "Nb", "Nb", "Nb", "Nb", "In", "Nb", "Nb", "In", "Nb", "Nb", "Nb", "Nb", "In", "Nb"], "cartesian_positions_angstrom": [[-1.198, 7.787, -14.912], [-4.258, 10.063, -14.967], [-3.642, 6.629, -14.875], [-0.944, 4.743, -14.831], [0.326, 1.935, -14.835], [3.404, 2.049, -14.506], [1.223, 6.43, -13.467], [-1.338, 10.907, -13.221], [-3.066, 8.656, -12.821], [2.899, 3.887, -12.461], [-4.613, 11.329, -12.473], [-1.592, 6.182, -12.385], [0.015, 3.62, -12.399], [-2.726, 12.446, -12.323], [-0.033, 8.803, -12.212], [-2.996, 12.445, -10.44], [-4.622, 9.708, -10.411], [0.005, 1.814, -10.426], [-1.59, 4.402, -10.417], [-1.573, 9.812, -10.38], [0.013, 7.04, -10.364], [1.525, 4.491, -10.366], [-3.061, 7.122, -10.339], [-4.585, 11.551, -9.853], [3.085, 3.556, -9.798], [-0.006, 3.57, -9.769], [-0.016, 8.871, -9.77], [-1.544, 6.184, -9.75], [-1.541, 11.559, -9.705], [-3.082, 8.888, -9.714], [1.532, 6.215, -9.694], [-4.603, 11.545, -7.916], [3.082, 3.557, -7.892], [-0.004, 3.558, -7.877], [-0.005, 8.877, -7.874], [-1.542, 6.207, -7.859], [-3.082, 8.886, -7.846], [-1.539, 11.548, -7.845], [1.536, 6.22, -7.836], [1.542, 2.664, -7.28], [0.009, 0.014, -7.265], [-1.534, 2.661, -7.25], [-3.084, 10.665, -7.241], [-1.539, 7.988, -7.247], [-0.005, 5.324, -7.238], [1.533, 7.998, -7.236], [-0.004, 10.652, -7.238], [-4.616, 7.99, -5.347], [-3.082, 10.662, -5.349], [-3.079, 5.331, -5.344], [-1.537, 7.991, -5.349], [-1.534, 2.661, -5.352], [-0.003, 5.326, -5.345], [0.005, 0.007, -5.359], [1.541, 2.662, -5.365], [-1.539, 11.55, -4.726], [1.537, 0.892, -4.723], [-0.002, 8.881, -4.717], [-3.076, 8.883, -4.722], [1.539, 6.216, -4.724], [-1.539, 6.216, -4.718], [3.077, 3.551, -4.729], [0.004, 3.55, -4.725], [-1.538, 11.546, -2.831], [1.538, 0.888, -2.831], [0.0, 8.882, -2.831], [-3.077, 8.882, -2.831], [1.538, 6.217, -2.831], [-1.538, 6.217, -2.831], [3.077, 3.553, -2.831], [0.0, 3.553, -2.831], [-3.077, 12.434, -2.204], [0.0, 1.776, -2.204], [-1.538, 9.77, -2.204], [-4.615, 9.77, -2.204], [0.0, 7.105, -2.204], [-3.077, 7.105, -2.204], [1.538, 4.441, -2.204], [-1.538, 4.441, -2.204], [-3.077, 12.434, -0.317], [0.0, 1.776, -0.317], [-1.538, 9.77, -0.317], [-4.615, 9.77, -0.317], [0.0, 7.105, -0.317], [-3.077, 7.105, -0.317], [1.538, 4.441, -0.317], [-1.538, 4.441, -0.317], [-4.615, 7.993, 0.307], [-3.077, 10.658, 0.307], [-3.077, 5.329, 0.307], [-1.538, 7.993, 0.307], [-1.538, 2.664, 0.307], [0.0, 5.329, 0.307], [0.0, 0.0, 0.307], [1.538, 2.664, 0.307], [-4.615, 7.993, 2.2], [-3.077, 10.658, 2.2], [-3.077, 5.329, 2.2], [-1.538, 7.993, 2.2], [-1.538, 2.664, 2.2], [0.0, 5.329, 2.2], [0.0, 0.0, 2.2], [1.538, 2.664, 2.2], [-3.077, 12.434, 2.831], [0.0, 1.776, 2.831], [-1.538, 9.77, 2.831], [-4.615, 9.77, 2.831], [0.0, 7.105, 2.831], [-3.077, 7.105, 2.831], [1.538, 4.441, 2.831], [-1.538, 4.441, 2.831], [-3.078, 12.431, 4.724], [0.003, 1.78, 4.721], [-1.541, 9.774, 4.729], [-4.616, 9.769, 4.728], [-0.0, 7.113, 4.72], [-3.078, 7.112, 4.726], [1.54, 4.445, 4.716], [-1.539, 4.447, 4.715], [-1.54, 11.545, 5.362], [1.539, 0.884, 5.35], [-0.001, 8.892, 5.352], [-3.079, 8.888, 5.365], [1.537, 6.226, 5.333], [-1.538, 6.224, 5.34], [3.08, 3.553, 5.331], [-0.0, 3.562, 5.332], [-0.005, 3.56, 7.219], [1.537, 6.227, 7.219], [3.073, 3.549, 7.216], [0.005, 8.899, 7.246], [-1.536, 6.226, 7.229], [-4.615, 11.542, 7.246], [-1.544, 11.545, 7.264], [-3.078, 8.895, 7.269], [3.07, 5.329, 7.814], [1.529, 2.664, 7.818], [0.003, 5.346, 7.844], [-1.543, 13.318, 7.855], [-3.075, 5.342, 7.854], [-1.531, 8.003, 7.851], [-4.614, 8.007, 7.912], [-3.078, 10.667, 7.929], [3.071, 5.309, 9.7], [1.532, 2.681, 9.703], [0.006, 5.342, 9.745], [4.577, 2.676, 9.752], [-3.06, 5.34, 9.754], [-1.514, 7.992, 9.732], [-4.595, 7.996, 9.832], [-3.085, 10.67, 9.866], [-0.02, 3.567, 10.276], [3.044, 3.546, 10.335], [1.567, 6.236, 10.352], [-1.526, 6.22, 10.37], [1.482, 0.906, 10.376], [-3.027, 8.875, 10.444], [0.011, 8.875, 10.413], [-1.519, 11.577, 10.478], [-0.07, 3.39, 12.155], [0.996, 1.281, 12.17], [1.813, 6.164, 12.226], [-2.597, 8.588, 12.282], [-1.597, 6.358, 12.273], [-1.388, 11.682, 12.37], [-0.172, 8.703, 12.31], [2.758, 3.574, 12.549], [-3.534, 11.625, 13.815], [0.182, 5.244, 14.006], [1.425, 7.957, 14.172], [-1.449, 10.061, 14.337], [-1.509, 13.352, 14.324], [-3.789, 8.836, 14.492], [3.112, 5.47, 14.728], [1.387, 3.048, 15.086], [-1.344, 7.338, 15.472], [-3.84, 11.582, 16.372], [-0.926, 11.776, 16.82], [0.649, 9.194, 16.637], [1.015, 5.871, 16.728], [-1.312, 4.711, 16.817], [3.745, 3.705, 16.924], [-2.61, 9.37, 17.254], [1.034, 3.113, 17.986], [-1.438, 7.414, 18.521], [2.979, 5.044, 19.121], [1.5, 7.655, 19.094], [-5.037, 10.982, 19.083], [-2.707, 12.297, 19.124], [0.04, 10.23, 19.121], [-0.194, 5.275, 19.596], [-2.669, 9.549, 20.256], [1.018, 3.106, 20.926], [-0.705, 11.458, 21.423], [3.945, 3.398, 21.404], [-2.676, 6.812, 21.442], [-0.303, 8.094, 21.372], [2.453, 6.016, 21.389], [-3.879, 11.624, 22.06], [-0.21, 5.246, 22.52], [-2.858, 9.577, 23.276]]}}], "notes_on_the_results": {"notes": ["the search could add or remove atoms at the chemical potentials given, as if from a reservoir, and the interface energy includes what that gained; had the two crystals been their only source, with pure elements left over, the same cells would give 1.50 J/m², or less if those elements reacted in turn"]}, "run_times": ["structure search with the learned potential PET-MAD (201 atoms): 720 s on 16 vCPUs (AMD EPYC).", "r²SCAN relaxation in our DFT code (201 atoms): 1,809 s on 16 vCPUs (Intel Xeon).", "r²SCAN single point in our DFT code (201 atoms): 953 s on 16 vCPUs (Intel Xeon)."]}